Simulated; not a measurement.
{"series": "Sb adatoms at steps of Cu", "what_changes": "the step", "about": "These values are gathered from the members' own records, and the series may have further members that aren't given here. A pair of members is compared in the methods that have both. The methods disagree on it if two put it in opposite orders, each by more than any stated margin, and it's otherwise too close to tell if one is within that margin. Signs are counted likewise. A percentage is null where the mean size is within the margin. Agreement between methods doesn't show that they're right.", "quantities": [{"quantity": "barrier for hopping along the step's foot, in eV", "methods_and_checks": ["Plane-wave PAW in the DFT code. Sites and paths were searched on a learned potential that was corrected to each member's first method, and were converged in every semilocal one, while any hybrid's values are single points. The steps lie only four to six rows apart, and wider terraces weren't tried. That, the slab's thinness and its k-mesh can each move a small value by a large part of itself. A barrier for hopping is the highest saddle on the lowest route that was found from the adatom's lowest site to a copy of it, less that site's energy. Against 5 measured barriers along steps, r²SCAN+rVV10's median error is 35% (0.27 eV), and against 10 measured Ehrlich–Schwoebel barriers it is 0.15 eV (120% of their mean size), with 0.68 eV the worst. PBEsol's are 39% and 136%, and RPBE's 30% and 98%. Always guessing the median measured value would err by 18% and 0.05 eV (44%), so both miss our marks. It was noticed afterwards that one measured descent probably counts from a trap at the step's brink. Counted so, r²SCAN+rVV10's median error falls to 0.10 eV (85%), which still misses. Real steps have kinks, at which descent can be easier."], "members": [{"member": "a B step (with a triangular microfacet) of Cu(111)", "r²SCAN+rVV10": 0.385, "PBEsol": 0.376, "RPBE": 0.344}, {"member": "a close-packed step of Cu(100)", "r²SCAN+rVV10": 0.305, "PBEsol": 0.302, "RPBE": 0.268}, {"member": "an A step (with a square microfacet) of Cu(111)", "r²SCAN+rVV10": 0.343, "PBEsol": 0.342, "RPBE": 0.322}], "agreement": {"margin": 0.02, "all methods": {"on_each_member's_sign": {"agree": 3, "disagree": 0}, "on_each_pair's_order": {"agree": 3, "disagree": 0}}, "PBEsol against r²SCAN+rVV10": {"on_each_member's_sign": {"agree": 3, "disagree": 0}, "on_each_pair's_order": {"agree": 3, "disagree": 0}, "mean_difference": -0.00433, "mean_absolute_difference_as_percent_of_the_mean_size": 1.3, "mean_absolute_difference_in_changes_between_members_as_percent_of_their_mean_size": 10.0}, "RPBE against r²SCAN+rVV10": {"on_each_member's_sign": {"agree": 3, "disagree": 0}, "on_each_pair's_order": {"agree": 3, "disagree": 0}, "mean_difference": -0.033, "mean_absolute_difference_as_percent_of_the_mean_size": 9.6, "mean_absolute_difference_in_changes_between_members_as_percent_of_their_mean_size": 25.0}}}, {"quantity": "Ehrlich–Schwoebel barrier, by a hop, in eV", "methods_and_checks": ["Plane-wave PAW in the DFT code. Sites and paths were searched on a learned potential that was corrected to each member's first method, and were converged in every semilocal one, while any hybrid's values are single points. The steps lie only four to six rows apart, and wider terraces weren't tried. That, the slab's thinness and its k-mesh can each move a small value by a large part of itself. An Ehrlich–Schwoebel barrier is the descent's saddle less that of the terrace's hop. Against 5 measured barriers along steps, r²SCAN+rVV10's median error is 35% (0.27 eV), and against 10 measured Ehrlich–Schwoebel barriers it is 0.15 eV (120% of their mean size), with 0.68 eV the worst. PBEsol's are 39% and 136%, and RPBE's 30% and 98%. Always guessing the median measured value would err by 18% and 0.05 eV (44%), so both miss our marks. It was noticed afterwards that one measured descent probably counts from a trap at the step's brink. Counted so, r²SCAN+rVV10's median error falls to 0.10 eV (85%), which still misses. Real steps have kinks, at which descent can be easier."], "members": [{"member": "a B step (with a triangular microfacet) of Cu(111)", "r²SCAN+rVV10": 0.614, "PBEsol": 0.613, "RPBE": 0.516}, {"member": "a close-packed step of Cu(100)", "r²SCAN+rVV10": 0.474, "PBEsol": 0.468, "RPBE": 0.359}, {"member": "an A step (with a square microfacet) of Cu(111)", "r²SCAN+rVV10": 0.515, "PBEsol": 0.513, "RPBE": 0.424}], "agreement": {"margin": 0.02, "all methods": {"on_each_member's_sign": {"agree": 3, "disagree": 0}, "on_each_pair's_order": {"agree": 3, "disagree": 0}}, "PBEsol against r²SCAN+rVV10": {"on_each_member's_sign": {"agree": 3, "disagree": 0}, "on_each_pair's_order": {"agree": 3, "disagree": 0}, "mean_difference": -0.003, "mean_absolute_difference_as_percent_of_the_mean_size": 0.6, "mean_absolute_difference_in_changes_between_members_as_percent_of_their_mean_size": 3.6}, "RPBE against r²SCAN+rVV10": {"on_each_member's_sign": {"agree": 3, "disagree": 0}, "on_each_pair's_order": {"agree": 3, "disagree": 0}, "mean_difference": -0.101, "mean_absolute_difference_as_percent_of_the_mean_size": 19.0, "mean_absolute_difference_in_changes_between_members_as_percent_of_their_mean_size": 17.1}}}, {"quantity": "Ehrlich–Schwoebel barrier, by exchange, in eV", "methods_and_checks": ["Plane-wave PAW in the DFT code. Sites and paths were searched on a learned potential that was corrected to each member's first method, and were converged in every semilocal one, while any hybrid's values are single points. The steps lie only four to six rows apart, and wider terraces weren't tried. That, the slab's thinness and its k-mesh can each move a small value by a large part of itself. An Ehrlich–Schwoebel barrier is the descent's saddle less that of the terrace's hop. Against 5 measured barriers along steps, r²SCAN+rVV10's median error is 35% (0.27 eV), and against 10 measured Ehrlich–Schwoebel barriers it is 0.15 eV (120% of their mean size), with 0.68 eV the worst. PBEsol's are 39% and 136%, and RPBE's 30% and 98%. Always guessing the median measured value would err by 18% and 0.05 eV (44%), so both miss our marks. It was noticed afterwards that one measured descent probably counts from a trap at the step's brink. Counted so, r²SCAN+rVV10's median error falls to 0.10 eV (85%), which still misses. Real steps have kinks, at which descent can be easier."], "members": [{"member": "a B step (with a triangular microfacet) of Cu(111)", "r²SCAN+rVV10": -0.069, "PBEsol": -0.07, "RPBE": -0.087}, {"member": "a close-packed step of Cu(100)", "r²SCAN+rVV10": -0.13, "PBEsol": -0.131, "RPBE": -0.164}, {"member": "an A step (with a square microfacet) of Cu(111)", "r²SCAN+rVV10": -0.013, "PBEsol": -0.007, "RPBE": -0.059}], "agreement": {"margin": 0.02, "all methods": {"on_each_member's_sign": {"agree": 2, "disagree": 0, "too_close_to_tell": 1}, "on_each_pair's_order": {"agree": 3, "disagree": 0}}, "PBEsol against r²SCAN+rVV10": {"on_each_member's_sign": {"agree": 2, "disagree": 0, "too_close_to_tell": 1}, "on_each_pair's_order": {"agree": 3, "disagree": 0}, "mean_difference": 0.00133, "mean_absolute_difference_as_percent_of_the_mean_size": 3.8, "mean_absolute_difference_in_changes_between_members_as_percent_of_their_mean_size": 6.0}, "RPBE against r²SCAN+rVV10": {"on_each_member's_sign": {"agree": 2, "disagree": 0, "too_close_to_tell": 1}, "on_each_pair's_order": {"agree": 3, "disagree": 0}, "mean_difference": -0.0327, "mean_absolute_difference_as_percent_of_the_mean_size": 46.2, "mean_absolute_difference_in_changes_between_members_as_percent_of_their_mean_size": 23.9}}}, {"quantity": "energy at the step's foot, from the terrace, in eV", "methods_and_checks": ["Plane-wave PAW in the DFT code. Sites and paths were searched on a learned potential that was corrected to each member's first method, and were converged in every semilocal one, while any hybrid's values are single points. The steps lie only four to six rows apart, and wider terraces weren't tried. That, the slab's thinness and its k-mesh can each move a small value by a large part of itself. It is negative where the step's foot binds the adatom more strongly than the terrace does. It wasn't checked against measurements."], "members": [{"member": "a B step (with a triangular microfacet) of Cu(111)", "r²SCAN+rVV10": -0.749, "PBEsol": -0.746, "RPBE": -0.578}, {"member": "a close-packed step of Cu(100)", "r²SCAN+rVV10": -0.348, "PBEsol": -0.347, "RPBE": -0.227}, {"member": "an A step (with a square microfacet) of Cu(111)", "r²SCAN+rVV10": -0.961, "PBEsol": -0.963, "RPBE": -0.779}], "agreement": {"margin": 0.02, "all methods": {"on_each_member's_sign": {"agree": 3, "disagree": 0}, "on_each_pair's_order": {"agree": 3, "disagree": 0}}, "PBEsol against r²SCAN+rVV10": {"on_each_member's_sign": {"agree": 3, "disagree": 0}, "on_each_pair's_order": {"agree": 3, "disagree": 0}, "mean_difference": 0.000667, "mean_absolute_difference_as_percent_of_the_mean_size": 0.3, "mean_absolute_difference_in_changes_between_members_as_percent_of_their_mean_size": 0.8}, "RPBE against r²SCAN+rVV10": {"on_each_member's_sign": {"agree": 3, "disagree": 0}, "on_each_pair's_order": {"agree": 3, "disagree": 0}, "mean_difference": 0.158, "mean_absolute_difference_as_percent_of_the_mean_size": 23.0, "mean_absolute_difference_in_changes_between_members_as_percent_of_their_mean_size": 10.0}}}, {"quantity": "adsorption energy at the step's foot, in eV", "methods_and_checks": ["Plane-wave PAW in the DFT code. Sites and paths were searched on a learned potential that was corrected to each member's first method, and were converged in every semilocal one, while any hybrid's values are single points. The steps lie only four to six rows apart, and wider terraces weren't tried. That, the slab's thinness and its k-mesh can each move a small value by a large part of itself. An adsorption energy is from the clean slab and the free atom, and is negative where the atom binds. Against 26 measured adsorption energies of metal atoms, nearly all on metals, r²SCAN+rVV10's median error is 26% (0.53 eV; always guessing the measured median gives 15%), and it binds too strongly in 21. That misses our mark of 10%."], "members": [{"member": "a B step (with a triangular microfacet) of Cu(111)", "r²SCAN+rVV10": -4.142, "PBEsol": -4.35, "RPBE": -3.251}, {"member": "a close-packed step of Cu(100)", "r²SCAN+rVV10": -4.225, "PBEsol": -4.423, "RPBE": -3.304}, {"member": "an A step (with a square microfacet) of Cu(111)", "r²SCAN+rVV10": -4.309, "PBEsol": -4.51, "RPBE": -3.389}], "agreement": {"margin": 0.02, "all methods": {"on_each_member's_sign": {"agree": 3, "disagree": 0}, "on_each_pair's_order": {"agree": 3, "disagree": 0}}, "PBEsol against r²SCAN+rVV10": {"on_each_member's_sign": {"agree": 3, "disagree": 0}, "on_each_pair's_order": {"agree": 3, "disagree": 0}, "mean_difference": -0.202, "mean_absolute_difference_as_percent_of_the_mean_size": 4.8, "mean_absolute_difference_in_changes_between_members_as_percent_of_their_mean_size": 6.0}, "RPBE against r²SCAN+rVV10": {"on_each_member's_sign": {"agree": 3, "disagree": 0}, "on_each_pair's_order": {"agree": 3, "disagree": 0}, "mean_difference": 0.911, "mean_absolute_difference_as_percent_of_the_mean_size": 21.6, "mean_absolute_difference_in_changes_between_members_as_percent_of_their_mean_size": 18.0}}}]}